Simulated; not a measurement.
{"material": "amorphous SiO₂/largely crystalline HfO₂ with an oxide layer of 75% Ta and 25% Sc", "family": "dipole layers between amorphous silica and largely crystalline hafnia", "design": {"dopant": "Sc", "codopant": "Ta", "share": 75}, "added_cations_1e14_per_cm2": {"Sc": 1.81, "Ta": 5.44}, "method": "Learned potentials made this structure. NEP89 quenched the two films, and PET-MAD relaxed them, and then, with every mass set to 25 u, melted the middle of the stack at 5000 K, held it at 3200 K for 4.5 ps, cooled it to 1400 K in 9 ps and then to 100 K, and relaxed it. r²SCAN at 500 eV (PAW, Γ point, dipole correction) then relaxed it for up to 12 steps, towards 0.12 eV/Å. Atoms tagged 0 stayed where the potentials put them, and those tagged 2 moved as one body. The undoped stacks' and crystalline oxides' values were calculated beforehand in the DFT code, with the same PAW files. A threshold shift is the vacuum step of a blank, which is the same stack with a layer of HfO₂, less this stack's.", "check_against_measurements": "This method missed its check: for six elements, differences between mean shifts were 0.32 V off, where 0.25 was allowed and predicting no change gives 0.44. That supports a large change's direction, and not its size. The other quantities are unchecked. Measured with Sc alone, in other stacks: −0.05 V for a whole film of its oxide, with fixed charge taken out (Adachi et al., ECS Transactions 11(4), 157, 2007).", "limits": "There is no silicon channel, gate metal or fixed charge, and the layer was put at the interface by hand. The potentials have no explicit long-range electrostatics. PET-MAD's energies favour large dipoles more than r²SCAN's do, so it probably exaggerates differences between layers. The slab's free faces can set its gap. The melt's height is fixed by an assumed volume for each oxide, which the added thickness mostly repeats.", "note": "This is one small glass. Its step scatters from glass to glass by 0.6 to 1.2 V, depending on the layer, so only the mean of many is a prediction. A state's shares are as the DFT code divides it among the atoms, and another division would give other shares.", "zero_of_the_shifts": "The blank only adds HfO₂ to HfO₂, which should shift nothing, yet its vacuum step lies 0.26 ± 0.05 V from that of the stack with no layer, for an unknown cause. So the zero of these shifts is unsure by about that much, and those from the blank were mostly more negative than the measured ones. This layer's mean shift is negative from the blank and positive from the stack with no layer, so the calculation doesn't show which way it moves a threshold.", "threshold_shift_of_all_cells_V": {"mean": -0.075, "standard_error": 0.071, "cells": 124, "mean_from_the_stack_with_no_layer": 0.193}, "r2SCAN": {"vacuum_step_hafnia_less_silica_eV": -0.249, "slab_gap_eV": 3.253, "highest_filled_state_shares": {"Si": 0.0, "O": 0.96, "Hf": 0.04, "Ta": 0.0, "Sc": 0.0}, "lowest_empty_state_shares": {"Si": 0.01, "O": 0.33, "Hf": 0.03, "Ta": 0.51, "Sc": 0.11}, "threshold_shift_V": -1.772, "largest_force_left_eV_per_angstrom": 0.096, "dopants": {"Sc": {"effective_coordination_number": 5.23, "oxygen_bond_angstrom": 2.081, "share_of_its_oxygens_on_Si": 0.18, "share_of_its_oxygens_on_Hf": 0.64}, "Ta": {"effective_coordination_number": 4.97, "oxygen_bond_angstrom": 1.931, "share_of_its_oxygens_on_Si": 0.28, "share_of_its_oxygens_on_Hf": 0.56}}, "Si_O_Si_bridges": 42, "oxygens_on_one_Si": 13, "O_O_bonds": 0}, "structure_from_the_learned_potentials": {"cell_angstrom": [10.5, 10.5, 29.0], "elements": "Si O O Si O O Si O O O O O O O O O O O Si Si O Si O O O O Si Si O O Si O O Si Si O Si O Si Si O O O O Si Si O O O O O O O Si Si O O O Si Si Si O O Si O O O Si O O O Si O Hf Hf O Hf O O O Hf O O Hf O O O O O O Hf Hf Hf O O O O Hf O Hf Hf O O Hf Hf O O Hf O Hf Hf O Hf O Hf O Hf O O O O O Hf O O Hf O O O Hf O O O O O O O O O O O Hf O Hf O Ta O Sc O O Ta O Ta O O O O O O O Ta O O O O Ta O Ta O Sc", "tags": "11011001011100100110111101100100010001010000011110010010001101101000101011122212211221222112121122221112122112222112111122112212112121122122111211111111111111111111111111", "positions_angstrom": [[5.234, 9.392, 10.663], [3.484, 6.832, 9.401], [6.627, 9.704, 5.144], [10.172, 0.838, 10.921], [7.367, 6.213, 12.065], [6.718, 4.893, 7.337], [4.509, 2.993, 8.05], [5.882, 2.924, 8.893], [7.6, 8.615, 7.435], [0.726, 1.101, 12.217], [5.156, 5.504, 10.932], [6.562, 9.368, 9.732], [5.556, 5.339, 5.0], [1.045, 4.351, 5.661], [3.368, 1.806, 12.681], [8.348, 3.036, 8.001], [1.243, 9.675, 5.274], [7.52, 4.559, 9.998], [1.075, 6.229, 10.883], [0.204, 8.68, 6.051], [4.664, 8.028, 11.372], [3.666, 0.66, 19.073], [1.448, 3.606, 12.71], [0.957, 7.514, 9.884], [4.457, 6.346, 7.12], [0.616, 9.071, 14.06], [4.003, 6.634, 10.902], [7.862, 9.688, 6.22], [9.864, 2.401, 5.964], [0.754, 4.828, 10.101], [4.021, 10.445, 8.16], [7.293, 3.114, 5.552], [2.915, 6.08, 5.027], [0.833, 3.239, 9.626], [3.371, 5.82, 8.182], [4.822, 3.277, 6.471], [7.117, 3.914, 8.581], [0.299, 10.15, 10.008], [1.555, 5.878, 5.916], [6.737, 5.808, 10.652], [3.652, 4.265, 8.6], [3.831, 10.454, 5.04], [1.917, 5.953, 7.498], [3.85, 1.557, 8.249], [6.113, 4.17, 5.999], [1.966, 2.277, 12.02], [6.843, 6.91, 9.473], [0.145, 6.635, 12.148], [5.722, 10.326, 11.849], [1.891, 1.73, 5.893], [5.171, 9.845, 7.178], [2.088, 2.523, 10.404], [8.015, 0.734, 6.709], [0.844, 2.901, 6.397], [7.559, 5.961, 13.647], [9.223, 9.119, 5.542], [2.683, 10.059, 7.324], [0.941, 3.118, 8.011], [0.054, 8.719, 9.252], [7.516, 8.303, 9.009], [2.395, 0.167, 5.838], [2.611, 6.148, 11.66], [6.338, 6.477, 14.619], [8.362, 2.306, 6.53], [4.057, 9.898, 9.67], [4.749, 7.971, 5.121], [0.517, 7.113, 5.659], [4.431, 6.442, 5.506], [9.023, 8.311, 9.577], [0.293, 8.938, 7.658], [10.094, 2.275, 10.148], [5.069, 9.499, 5.579], [8.028, 1.799, 19.285], [8.458, 3.081, 15.354], [9.079, 0.489, 18.13], [3.754, 9.154, 22.18], [4.871, 7.406, 22.469], [6.236, 0.403, 23.942], [0.199, 6.353, 18.113], [3.752, 5.659, 22.181], [4.869, 0.404, 22.467], [10.156, 7.745, 20.342], [6.225, 1.976, 13.008], [7.535, 9.148, 23.57], [3.754, 2.156, 22.179], [5.325, 7.251, 19.748], [9.004, 5.652, 22.181], [6.28, 2.148, 21.983], [8.679, 0.398, 23.992], [6.164, 2.961, 15.491], [9.111, 7.62, 18.63], [2.286, 9.153, 23.574], [9.982, 4.52, 18.407], [3.43, 3.906, 23.993], [3.981, 9.932, 18.105], [5.992, 5.066, 17.737], [8.679, 3.897, 23.991], [4.869, 3.907, 22.467], [8.684, 7.4, 23.998], [7.531, 2.148, 23.568], [6.26, 2.102, 19.91], [8.314, 5.834, 19.229], [8.617, 7.182, 14.056], [2.283, 2.155, 23.569], [4.988, 5.622, 16.122], [0.987, 3.905, 23.943], [9.006, 9.148, 22.18], [1.17, 9.055, 19.988], [2.387, 0.268, 20.087], [10.123, 7.4, 22.472], [10.119, 3.9, 22.468], [1.034, 9.143, 21.99], [7.534, 5.649, 23.57], [2.736, 1.929, 18.418], [4.011, 7.899, 18.31], [3.435, 7.407, 24.0], [1.044, 1.928, 19.854], [2.608, 7.853, 19.656], [2.382, 8.198, 16.828], [4.845, 0.695, 20.267], [6.282, 9.146, 21.986], [6.242, 7.4, 23.943], [6.33, 5.591, 19.593], [5.464, 3.889, 20.272], [6.237, 3.903, 23.941], [2.283, 5.655, 23.573], [0.135, 1.951, 18.03], [1.03, 2.148, 21.985], [3.522, 5.994, 17.618], [1.689, 2.401, 16.527], [6.282, 5.65, 21.985], [8.219, 9.371, 18.797], [1.032, 5.649, 21.987], [10.485, 3.669, 20.179], [4.665, 0.921, 15.194], [3.43, 0.406, 23.992], [9.003, 2.147, 22.177], [5.27, 1.786, 18.106], [0.992, 7.399, 23.948], [0.988, 0.405, 23.943], [1.691, 0.456, 15.713], [1.721, 6.176, 16.593], [10.304, 0.417, 20.235], [10.12, 0.399, 22.468], [8.723, 0.366, 11.514], [0.902, 9.29, 16.265], [0.281, 9.335, 18.121], [10.428, 0.752, 14.36], [8.809, 4.176, 16.903], [1.232, 4.257, 17.236], [5.994, 1.238, 16.498], [3.026, 3.139, 15.204], [4.654, 2.485, 13.981], [5.308, 7.601, 16.535], [8.125, 4.528, 14.001], [0.921, 5.729, 14.561], [7.895, 1.544, 16.691], [7.182, 9.456, 13.999], [0.003, 2.512, 15.292], [8.117, 7.591, 16.747], [6.894, 8.29, 15.638], [6.5, 9.884, 16.544], [4.631, 4.32, 13.618], [8.553, 1.375, 13.974], [9.7, 10.268, 16.076], [7.29, 0.42, 12.821], [3.261, 6.047, 15.174], [10.49, 7.264, 13.966], [0.111, 7.53, 15.931], [2.634, 4.786, 13.753]]}, "structure_after_r2SCAN": {"cell_angstrom": [10.5, 10.5, 29.0], "elements": "Si O O Si O O Si O O O O O O O O O O O Si Si O Si O O O O Si Si O O Si O O Si Si O Si O Si Si O O O O Si Si O O O O O O O Si Si O O O Si Si Si O O Si O O O Si O O O Si O Hf Hf O Hf O O O Hf O O Hf O O O O O O Hf Hf Hf O O O O Hf O Hf Hf O O Hf Hf O O Hf O Hf Hf O Hf O Hf O Hf O O O O O Hf O O Hf O O O Hf O O O O O O O O O O O Hf O Hf O Ta O Sc O O Ta O Ta O O O O O O O Ta O O O O Ta O Ta O Sc", "tags": "11011001011100100110111101100100010001010000011110010010001101101000101011122212211221222112121122221112122112222112111122112212112121122122111211111111111111111111111111", "positions_angstrom": [[5.265, 9.455, 10.68], [3.495, 6.856, 9.378], [6.627, 9.704, 5.144], [10.213, 0.957, 10.888], [7.365, 6.336, 12.062], [6.718, 4.893, 7.337], [4.509, 2.993, 8.05], [5.885, 2.923, 8.885], [7.6, 8.615, 7.435], [0.754, 1.232, 12.172], [5.183, 5.56, 10.874], [6.575, 9.406, 9.725], [5.556, 5.339, 5.0], [1.045, 4.351, 5.661], [3.375, 1.831, 12.668], [8.348, 3.036, 8.001], [1.243, 9.675, 5.274], [7.519, 4.577, 9.997], [1.096, 6.342, 10.877], [0.204, 8.68, 6.051], [4.699, 8.075, 11.361], [3.911, 1.221, 18.95], [1.494, 3.708, 12.721], [1.002, 7.62, 9.867], [4.457, 6.346, 7.12], [0.58, 9.393, 13.964], [4.033, 6.69, 10.878], [7.862, 9.688, 6.22], [9.864, 2.401, 5.964], [0.781, 4.939, 10.078], [4.021, 10.445, 8.16], [7.293, 3.114, 5.552], [2.915, 6.08, 5.027], [0.864, 3.341, 9.62], [3.371, 5.82, 8.182], [4.822, 3.277, 6.471], [7.117, 3.914, 8.581], [0.325, 10.262, 9.967], [1.555, 5.878, 5.916], [6.769, 5.853, 10.651], [3.652, 4.265, 8.6], [3.831, 10.454, 5.04], [1.917, 5.953, 7.498], [3.85, 1.557, 8.249], [6.113, 4.17, 5.999], [2.012, 2.388, 12.013], [6.915, 6.935, 9.46], [0.16, 6.798, 12.115], [5.762, 10.403, 11.848], [1.891, 1.73, 5.893], [5.171, 9.845, 7.178], [2.126, 2.651, 10.397], [8.015, 0.734, 6.709], [0.844, 2.901, 6.397], [7.605, 6.148, 13.654], [9.223, 9.119, 5.542], [2.683, 10.059, 7.324], [0.941, 3.118, 8.011], [0.074, 8.808, 9.258], [7.543, 8.348, 9.02], [2.395, 0.167, 5.838], [2.628, 6.25, 11.639], [6.421, 6.684, 14.657], [8.362, 2.306, 6.53], [4.075, 9.921, 9.674], [4.749, 7.971, 5.121], [0.517, 7.113, 5.659], [4.431, 6.442, 5.506], [9.045, 8.414, 9.593], [0.293, 8.938, 7.658], [10.114, 2.398, 10.135], [5.069, 9.499, 5.579], [8.158, 2.227, 19.3], [8.456, 3.306, 15.392], [9.174, 0.901, 18.15], [3.957, 9.659, 22.154], [5.074, 7.911, 22.442], [6.439, 0.908, 23.915], [0.37, 6.732, 18.064], [3.955, 6.164, 22.154], [5.072, 0.91, 22.44], [10.37, 8.21, 20.314], [6.239, 2.129, 12.909], [7.738, 9.653, 23.543], [3.957, 2.662, 22.152], [5.528, 7.737, 19.645], [9.207, 6.157, 22.154], [6.483, 2.654, 21.956], [8.882, 0.904, 23.965], [6.151, 3.12, 15.434], [9.323, 8.035, 18.635], [2.489, 9.658, 23.547], [10.092, 4.916, 18.331], [3.633, 4.412, 23.966], [4.276, 10.478, 17.958], [6.172, 5.357, 17.85], [8.882, 4.402, 23.964], [5.072, 4.412, 22.44], [8.887, 7.906, 23.971], [7.734, 2.653, 23.541], [6.391, 2.619, 19.885], [8.494, 6.255, 19.21], [8.7, 7.339, 14.051], [2.486, 2.66, 23.542], [5.136, 5.98, 16.315], [1.19, 4.41, 23.916], [9.208, 9.653, 22.154], [1.352, 9.579, 19.972], [2.602, 0.754, 19.93], [10.326, 7.905, 22.446], [10.322, 4.405, 22.441], [1.237, 9.649, 21.963], [7.737, 6.154, 23.543], [2.845, 2.422, 18.3], [4.178, 8.418, 18.265], [3.638, 7.912, 23.973], [1.226, 2.408, 19.81], [2.817, 8.412, 19.618], [2.539, 8.614, 16.759], [5.014, 1.188, 20.246], [6.485, 9.652, 21.959], [6.445, 7.906, 23.916], [6.52, 6.074, 19.654], [5.586, 4.395, 20.296], [6.44, 4.408, 23.914], [2.486, 6.16, 23.546], [0.236, 2.359, 18.012], [1.233, 2.654, 21.958], [3.652, 6.47, 17.681], [1.707, 2.734, 16.462], [6.484, 6.155, 21.958], [8.371, 9.762, 18.8], [1.235, 6.154, 21.96], [10.661, 4.137, 20.104], [4.716, 1.072, 15.172], [3.632, 0.911, 23.965], [9.206, 2.653, 22.15], [5.308, 2.242, 18.125], [1.195, 7.905, 23.922], [1.191, 0.91, 23.916], [1.731, 0.79, 15.626], [1.888, 6.547, 16.562], [10.509, 0.884, 20.213], [10.322, 0.904, 22.441], [8.762, 0.508, 11.472], [0.981, 9.633, 16.231], [0.433, 9.71, 18.096], [10.438, 1.034, 14.318], [8.864, 4.47, 16.881], [1.313, 4.636, 17.083], [5.956, 1.435, 16.522], [3.081, 3.299, 15.1], [4.675, 2.638, 13.901], [5.459, 7.944, 16.545], [8.131, 4.702, 13.994], [1.123, 6.123, 14.494], [7.87, 1.833, 16.747], [7.323, 9.629, 13.943], [-0.01, 2.792, 15.268], [8.292, 7.926, 16.745], [7.057, 8.55, 15.607], [6.664, 10.154, 16.471], [4.562, 4.377, 13.29], [8.543, 1.594, 13.954], [9.773, 10.603, 16.086], [7.336, 0.605, 12.776], [3.45, 6.034, 15.254], [10.566, 7.563, 13.901], [0.262, 7.864, 15.862], [2.685, 4.931, 13.747]]}, "run_times": ["melt and quench of 2 cells with the learned potential PET-MAD, 64 runs (170 atoms): 2,195 to 5,505 s each on 4 vCPUs (AMD EPYC, Intel Xeon).", "r²SCAN relaxation, 126 runs (170 atoms): 146 to 971 s each on 16 vCPUs (AMD EPYC, Intel Xeon).", "HSE06 single point, 4 runs (170 atoms): 446 to 531 s each on 16 vCPUs (AMD EPYC)."]}